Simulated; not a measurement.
{"property": "XPS core-level shifts at a defect", "host": "wurtzite GaN", "formula": "GaN", "space_group": "P6_3mc", "defect": "Ge on a site of Ga", "symbol": "Ge_Ga(+1)", "charge": 1, "series": ["Core-level shifts of the host's atoms around a guest on a site of Ga in wurtzite GaN"], "method": "Every value is calculated by DFT, and not measured, in the plane-wave PAW program VASP 6.6.1. The cell has 156 sites, on a lattice from r²SCAN in our DFT code, with one mean-value k-point, a cutoff of 410 eV, a finer grid for the density than usual and the PAW files Ga_d_GW, Ge_d_GW and N. The start is the lowest state of this charge in an earlier search of many sites, shapes and spins, in r²SCAN and HSE06. Its relaxation is in the meta-GGA r²SCAN, as a closed shell. That state's bonds, charges and core levels are used to choose at most three atoms, within 5.5 Å of the defect. On that structure, r²SCAN, the screened hybrid HSE06 and the GGA PBEsol give each one's binding energy as the difference of two total energies (ΔSCF), without and with a whole core hole. Its electron leaves the cell, the valence electrons relax, and the atoms and the other core electrons are held. The hole has no spin, and there is no spin–orbit coupling. Such an energy holds a constant of the PAW file, so only its shift is given, from a reference in the same supercell. Our own code aligns each cell with the perfect one by its far atoms' core levels, and takes out the potential of a charged defect's images, as Kumagai and Oba's point charges (Phys. Rev. B 89, 195205) in the crystal's calculated static permittivity. Bader charges are from critic2, with the smooth valence density summed in the whole density's basins, so they can differ from all-electron ones. The warm-ups start from neutral atoms' density, which in a charged cell draws a harmless warning from VASP's mixer (BRMIX).", "definitions": "A positive shift is to a higher binding energy. It's that between two peaks of one sample, with one Fermi level, in the limit of few defects. A defect that moves the Fermi level also moves all the peaks together, which isn't counted. A charged defect's own potential is counted, with no screening by free carriers or by a nearby defect of the other sign. The initial-state part is from the Kohn–Sham core level in the ground state, and the screening part is the rest, which is negative where the electrons screen the hole better than at the reference. The final state is the one that an SCF with a closed shell reached, and there are no satellites, widths or intensities. Few atoms lie beside a dilute defect, so a shift doesn't show that its peak could be seen. A small v is a vacancy.", "lab_check": "This method missed its lab check, whose mark was a mean miss of 25%. On 36 shifts of a host's atom with one or two known bonds changed, r²SCAN's mean miss was 0.63 eV, or 56% of the measured shifts' mean size (59% in HSE06 and 52% in PBEsol). Of the 34 that were measured at 0.3 eV or more, it gave 33 the right sign and 1 almost no shift, but it gave the smaller shift of Si–H in silicon the wrong sign. All are lines of O, C, Si, Ge or As, so no metal's line was checked, and none was measured at a lone defect in a bulk crystal. They are of the same bond at a surface, at an interface or in a film, where its strain, screening and charge differ. Our shift was too large in 13 of the 14 where our defect was charged (mostly O–H), and too small in 15 of the 22 where it was neutral. On 6 shifts between two forms of a guest, mostly in heavily doped or implanted samples, r²SCAN's mean miss was 2.55 eV (89%), with every sign right. Most of that miss is from two shifts in SiO₂ between forms of opposite charge, which it made about 2.5 times too large.", "known_error": "In our tests in r²SCAN, a cell about twice as large moved 35 shifts at 16 charged defects by a mean 0.02 eV (1.5% of their mean size) and at most 0.08, and 12 shifts at 6 neutral ones by a mean 0.04 eV (6%) and at most 0.15, at a deep defect in silicon. A cutoff of 600 eV with harder PAW files for the light elements moved 20 shifts by a mean 0.01 eV (0.7%). Like atoms' core levels in the perfect cells differ by up to 0.04 eV, and mostly by under 0.01, so a shift of under 0.1 eV means little. Searching 61 defects again, with three times the random moves, found a lower state at 7 of their 183 stable charges (4%).", "notes": ["Ge's own line isn't given, as this defect is the reference for Ge's other forms in this crystal."], "lines": [{"line": "N 1s", "atom": "N2", "which": "the N whose bonds the defect changes most, or one of several such, which is on or near a site of its own, 1.9 Å from the nearest part of the defect", "neighbours_in_r²SCAN": "1 Ge at 1.88 Å and 3 Ga at 1.99 to 2.00 Å", "Bader_charge_in_r²SCAN_e": -1.61, "against": "the line of N in the perfect crystal", "shift_eV": {"r²SCAN": 0.94, "HSE06": 0.96, "PBEsol": 0.9}, "agreement_between_methods": "The three methods agree on the sign. They span 0.06 eV, or 6% of their mean size.", "parts_in_r²SCAN_eV": {"initial_state": 0.97, "screening": -0.03}, "alignment_and_images_included_in_r²SCAN_eV": 0.32, "reference_sites_in_r²SCAN": [{"neighbours": "4 Ga at 1.95 Å", "Bader_charge_e": -1.61}]}, {"line": "Ga 2p", "atom": "Ga16", "which": "of the Ga at and around the defect, the one with the largest initial-state shift, which is on or near a site of its own, 3.2 Å from the nearest part of the defect", "neighbours_in_r²SCAN": "4 N at 1.93 to 1.99 Å", "Bader_charge_in_r²SCAN_e": 1.62, "against": "the line of Ga in the perfect crystal", "shift_eV": {"r²SCAN": 0.49, "HSE06": 0.5, "PBEsol": 0.48}, "agreement_between_methods": "The three methods agree on the sign. They span 0.02 eV, or 4% of their mean size.", "parts_in_r²SCAN_eV": {"initial_state": 0.49, "screening": 0.0}, "alignment_and_images_included_in_r²SCAN_eV": 0.3, "reference_sites_in_r²SCAN": [{"neighbours": "4 N at 1.95 Å", "Bader_charge_e": 1.61}]}], "structure_in_r²SCAN": {"shape": "One Ge lies on a 4-fold site of Ga, with 4 N at 1.88 to 1.89 Å.", "largest_force_eV_per_Å": 0.03, "triplet_above_the_closed_shell_at_this_structure_and_k_point_eV": 3.12, "nearest_and_most_shifted_atoms": {"columns": "atom, x, y and z (Å from the defect's middle), Bader charge (e), and initial-state shift (eV; Ga 2p and N 1s) from its own site in the perfect crystal, or for one of the defect's own atoms from its reference", "rows": ["Ge1 0.000 0.000 0.000 +2.03 –", "N2 1.537 0.887 -0.618 -1.61 +0.97", "N3 -1.538 0.887 -0.618 -1.61 +0.97", "N4 0.000 -1.777 -0.618 -1.61 +0.96", "N5 0.001 0.000 1.888 -1.61 +0.96", "Ga6 -1.609 0.928 2.594 +1.62 +0.49", "Ga7 0.000 -1.858 2.594 +1.62 +0.49", "Ga8 1.610 0.928 2.594 +1.62 +0.49", "Ga9 1.588 0.917 -2.614 +1.62 +0.48", "Ga10 -1.589 0.917 -2.613 +1.62 +0.49", "Ga11 0.000 -1.836 -2.614 +1.62 +0.48", "Ga12 3.195 -0.014 0.009 +1.62 +0.49", "Ga13 1.584 2.776 0.009 +1.62 +0.49", "Ga14 -3.196 -0.016 0.011 +1.62 +0.49", "Ga15 1.610 -2.761 0.010 +1.62 +0.49", "Ga16 -1.587 2.775 0.011 +1.62 +0.49", "Ga17 -1.611 -2.762 0.011 +1.62 +0.49"]}, "primitive_cell_Å": ["3.1839 0.0000 0.0000", "-1.5920 2.7574 0.0000", "0.0000 0.0000 5.1846"], "supercell_matrix": [[3, -1, 1], [-2, -3, 2], [1, -2, -2]], "nearest_image_Å": 12.6}, "run_times": ["r²SCAN relaxation in VASP, with core levels and a triplet's single point (156 atoms): 1,156 s on 16 vCPUs (AMD EPYC).", "r²SCAN relaxation of the perfect cell in VASP, with core levels (156 atoms): 701 s on 16 vCPUs (AMD EPYC).", "r²SCAN single point in VASP, and its Bader charges in critic2, 2 runs (156 atoms): 605 to 809 s each on 16 vCPUs (AMD EPYC).", "r²SCAN single points without a core hole and with each, in VASP, from a semilocal warm-up, 3 runs (156 atoms): 970 to 1,592 s each on 16 vCPUs (AMD EPYC, Intel Xeon).", "HSE06 single point without a core hole, in VASP, from a semilocal warm-up, 2 runs (156 atoms): 2,780 to 3,015 s each on 16 vCPUs (AMD EPYC).", "HSE06 single point with a core hole, in VASP, from a semilocal warm-up, 4 runs (156 atoms): 1,786 to 2,671 s each on 16 vCPUs (AMD EPYC, Intel Xeon).", "PBEsol single points without a core hole and with each, in VASP, from a semilocal warm-up, 3 runs (156 atoms): 486 to 920 s each on 16 vCPUs (AMD EPYC).", "PBEsol single point without a core hole, in VASP, from a semilocal warm-up (156 atoms): 181 s on 16 vCPUs (Intel Xeon)."]}